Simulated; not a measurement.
{"formula": "Nb2Co2AlBi", "space_group": "I-42d", "property": "band gap", "method": {"name": "HSE06, without phonons or spin–orbit coupling, but for the values that name the coupling", "program": "dft", "known_error": "In our tests on eight compounds of Cr, Fe, Co or Ni without moments, HSE06's gap was always wider than the measured one, by 0.5 to 2.3 eV, about as much as it lay above plain r²SCAN's."}, "notes": ["The change that spin–orbit coupling makes to the gap is from HSE06 made self-consistent with it.", "The remaining notes are on the crystal's structure and ground state.", "r²SCAN puts the magnetic metals Cr, Fe and Co too low in energy beside many of their compounds, so one that has been made can seem unstable, most of all where that element is among its competing phases."], "structure": {"cell": {"a": 5.896, "c": 11.782}, "sites": [["Nb", "8c", 0, 0, 0.2409], ["Co", "8d", 0.2343, 0.25, 0.125], ["Al", "4a", 0, 0, 0], ["Bi", "4b", 0, 0, 0.5]], "relaxed_in": "r²SCAN", "starting_structure": "a calculated one from the Open Quantum Materials Database"}, "values": {"band_gap_eV": 1.27, "gap_type": "direct", "valence_top_at": "Γ", "conduction_bottom_at": "Γ", "least_direct_gap_eV": 1.27, "band_gap_with_spin_orbit_eV": 1.21, "least_direct_gap_with_spin_orbit_eV": 1.21}, "ground_state": {"method": "r²SCAN", "program": "dft", "energy_above_hull_meV_per_atom": 144, "band_gap_eV": 1.02, "band_gap_with_spin_orbit_eV": 0.98, "magnetic_order": "none"}, "run_times": {"this_property": ["HSE06 single point with band energies (12 atoms, 75 k-points, bands at 5 k-points): 31 s on 16 vCPUs (AMD EPYC).", "HSE06 single point (12 atoms, 16 k-points): 10 s on 16 vCPUs (AMD EPYC).", "HSE06+SOC single point (12 atoms, 16 k-points): 58 s on 16 vCPUs (AMD EPYC).", "Together these used 26 vCPU-minutes."]}}